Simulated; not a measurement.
{"formula": "BaCa2PdO5", "space_group": "Immm", "property": "phonon spectrum", "method": {"name": "harmonic phonons by finite displacements in r²SCAN", "program": "Our DFT code for the forces and phonopy 4.13 for the interpolation, with our own scripts for the force constants and sums", "known_error": "In our tests of r²SCAN, 11 of 136 crystals with a measured structure had an imaginary mode, and in 7 crystals whose lowest mode was at 20i to 73i cm⁻¹, VASP's lay within 9 cm⁻¹ of it."}, "notes": ["The force constants are from frozen waves at 5 distinct wavevectors, on a superlattice that is at least 7 Å across.", "The electrons are smeared by 0.15 eV, which weakens any anomaly that comes from the Fermi surface.", "The zone's boundary is listed only where a wave doubles the cell.", "In a metal an imaginary mode can depend on the functional: in our test on a compound without moments, one of about 70i cm⁻¹ in r²SCAN was a real 75 in PBEsol.", "The k-points can move a metal's low modes far: in our tests a denser mesh raised one by half in one metal, and made a large imaginary one real in another.", "The dispersion's lines are in the reciprocal axes of the conventional cell, and run from Γ up to the wave that doubles the primitive cell. A point with * is interpolated, which is least sure for the lowest branches, and can make a real mode imaginary. On a superlattice under 10 Å across, a low mode with * can be off by half or more, as one was in our test of HfVGe.", "A negative frequency is an imaginary one.", "Wavevectors q are in the reciprocal axes of the conventional cell."], "caution": "Some of these results are doubtful; see the notes after them.", "structure": {"cell": {"a": 3.893, "b": 5.786, "c": 11.12}, "sites": [["Ba", "2a", 0, 0, 0], ["Ca", "4j", 0.5, 0, 0.2891], ["Pd", "2c", 0.5, 0.5, 0], ["O", "2d", 0.5, 0, 0.5], ["O", "8l", 0, 0.2345, 0.3646]], "relaxed_in": "r²SCAN", "starting_structure": "a calculated one, made by putting other elements into a structure from the Materials Project or the Crystallography Open Database and relaxing it with the learned potential PET-OMat"}, "values": {"has_imaginary_modes": true, "most_imaginary_frequency_cm-1": -317, "most_imaginary_at": "q = (1/2, 0, 1/2)", "highest_frequency_cm-1": 834, "optical_frequencies_at_gamma_cm-1": [-237, 76, 91, 136, 156, 176, 182, 185, 186, 261, 264, 269, 270, 276, 278, 323, 337, 370, 386, 488, 537, 553, 596, 632], "frequencies_at_zone_boundary_cm-1": {"q = (1/2, 0, 1/2)": [-317, -111, 88, 96, 118, 138, 143, 171, 201, 206, 220, 225, 264, 270, 271, 290, 296, 316, 328, 357, 376, 436, 510, 543, 570, 589, 834], "q = (1/2, 1/2, 0)": [-294, -105, 81, 101, 111, 163, 172, 180, 186, 205, 234, 241, 245, 274, 282, 302, 303, 308, 338, 348, 362, 420, 510, 563, 570, 570, 833], "q = (0, 0, 1)": [-238, 57, 72, 91, 117, 118, 118, 133, 136, 182, 186, 188, 234, 255, 265, 270, 291, 296, 316, 347, 388, 406, 532, 536, 591, 613, 633], "q = (0, 1/2, 1/2)": [-204, 60, 87, 92, 103, 112, 147, 158, 180, 181, 184, 226, 229, 235, 255, 276, 299, 312, 345, 346, 347, 371, 500, 569, 578, 596, 633]}, "dispersion_cm-1": {"(ζ, 0, 0)": {"ζ = 0": [-237, 0, 0, 0, 76, 91, 136, 156, 176, 182, 185, 186, 261, 264, 269, 270, 276, 278, 323, 337, 370, 386, 488, 537, 553, 596, 632], "ζ = 1/2*": [-317, -110, 87, 96, 116, 138, 146, 176, 206, 210, 211, 219, 250, 267, 282, 301, 306, 311, 332, 336, 380, 438, 510, 543, 566, 592, 834], "ζ = 1": [-238, 57, 72, 91, 117, 118, 118, 133, 136, 182, 186, 188, 234, 255, 265, 270, 291, 296, 316, 347, 388, 406, 532, 536, 591, 613, 633]}, "(0, ζ, 0)": {"ζ = 0": [-237, 0, 0, 0, 76, 91, 136, 156, 176, 182, 185, 186, 261, 264, 269, 270, 276, 278, 323, 337, 370, 386, 488, 537, 553, 596, 632], "ζ = 1/2*": [-204, 58, 84, 90, 105, 112, 160, 162, 164, 178, 187, 218, 241, 244, 244, 267, 301, 317, 339, 346, 352, 373, 501, 566, 586, 588, 633], "ζ = 1": [-238, 57, 72, 91, 117, 118, 118, 133, 136, 182, 186, 188, 234, 255, 265, 270, 291, 296, 316, 347, 388, 406, 532, 536, 591, 613, 633]}, "(0, 0, ζ)": {"ζ = 0": [-237, 0, 0, 0, 76, 91, 136, 156, 176, 182, 185, 186, 261, 264, 269, 270, 276, 278, 323, 337, 370, 386, 488, 537, 553, 596, 632], "ζ = 1/2*": [-237, 47, 49, 81, 86, 108, 130, 142, 160, 166, 182, 187, 244, 263, 271, 277, 283, 289, 322, 342, 378, 396, 504, 550, 558, 609, 633], "ζ = 1": [-238, 57, 72, 91, 117, 118, 118, 133, 136, 182, 186, 188, 234, 255, 265, 270, 291, 296, 316, 347, 388, 406, 532, 536, 591, 613, 633]}}, "density_of_states": {"bin_width_cm-1": 50, "percent_of_modes": [1, 9, 10, 14, 9, 15, 10, 7, 2, 0, 6, 8, 1, 1, 1, 1, 1], "percent_imaginary": 5.3}, "mean_frequency_cm-1": null, "zero_point_energy_meV_per_atom": null, "vibrational_entropy_J_per_K_mol_atoms": null, "isochoric_heat_capacity_J_per_K_mol_atoms": null}, "ground_state": {"method": "r²SCAN", "program": "our DFT code", "energy_above_hull_meV_per_atom": 37, "magnetic_order": "none"}, "notes_on_the_results": {"notes": ["The imaginary modes weren't calculated again with more k-points, although too few can make one where the bands are steep.", "There are imaginary modes at 5 of the 5 wavevectors that were calculated. The lowest calculated mode is 317i cm⁻¹ at q = (1/2, 0, 1/2). It has 100% of its kinetic energy on O, and moves the atoms mostly along b. O moves furthest. So the crystal, as calculated, would distort at 0 K.", "The sums over the modes don't count as values, since they need every mode to be real. With every imaginary mode, which is 5.3% of all, taken as a real one of the same size, the sums over the zone give a mean frequency of 294 cm⁻¹, a zero-point energy of 54.6 meV per atom, and at 298 K an entropy of 23.1 and a heat capacity of 20.6 J/(K·mol of atoms). The lowest gap in the spectrum runs from 438 to 488 cm⁻¹.", "It's calculated as a metal, without LO–TO splitting, so if the real crystal has a gap, the top of each band of modes may be too low.", "The remaining notes are on the crystal's structure and ground state.", "The ground state's bands, in r²SCAN, touch or overlap only slightly, and that functional can close a real gap."]}, "run_times": {"this_property": ["Our DFT code, r²SCAN single point (9 atoms, 512 k-points): 19 s on 4 vCPUs (AMD EPYC).", "Our DFT code, r²SCAN single point, 45 runs: from 14 s (9 atoms, 512 k-points) to 34 s (18 atoms, 256 k-points) on 16 vCPUs (AMD EPYC), summing to 19 min.", "phonopy, phonon spectrum and thermal properties from given force constants (9 atoms): 4 s on 4 vCPUs (AMD EPYC).", "phonopy, phonon density of states from given force constants (9 atoms): 2 s on 4 vCPUs (AMD EPYC).", "phonopy, phonon dispersion from given force constants (9 atoms): 3 s on 4 vCPUs (AMD EPYC).", "Together these used 5.0 vCPU-hours."]}}